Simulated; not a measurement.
{"formula": "CaCoPdGe2", "space_group": "I-4m2", "property": "relaxed structure and formation energy", "method": {"name": "r²SCAN", "program": "dft", "known_error": "On magnetic metals in our tests, it missed measured formation enthalpies by 0.08 eV per atom and volumes by 2% on average. Its competing phases and elements may have used any of our builds. Put on one zero, their energies agreed within 0.13 meV per atom in nine of ten, but about one magnetic run in fifty ended in another state."}, "notes": ["A learned potential took the relaxation's first steps, and DFT finished it. No distortion of lower symmetry was looked for, except any that an order of spins or orbitals brings, so the crystal may be unstable against one.", "The hull is built from a list of measured and predicted phases of these elements, in the same method. Most of those were relaxed by a learned potential and then loosely by DFT, which in a few left the potential's cell as it was.", "In our tests the cohesive energies of 22 transition metals missed by 0.4 eV per atom on average, and a compound carries its elements' errors in proportion.", "The states at the Fermi level are averaged over about 0.1 eV.", "Our list of phases has no other structure of this formula, so none was compared.", "r²SCAN puts the magnetic metals Cr, Fe and Co too low in energy beside many of their compounds, so one that has been made can seem unstable, most of all where that element is among its competing phases. In our tests, the formation energies of CoSb, Co₂P, Zr₂Co, HfCo₂, FeGe, FeSi and Cr₃Si lay about 0.1 to 0.2 eV per atom above measured ones, but those of Pt's alloys with Cr or Fe (CrPt₃, FePt, FePt₃ and Fe₃Pt) lay about as far below.", "r²SCAN can give a metal moments that are too large, or that the real one lacks, and can choose the wrong order."], "structure": {"cell": {"a": 4.154, "c": 10.238}, "sites": [["Ca", "2a", 0, 0, 0], ["Co", "2c", 0, 0.5, 0.25], ["Pd", "2d", 0, 0.5, 0.75], ["Ge", "4e", 0, 0, 0.3739]], "relaxed_in": "r²SCAN", "before_relaxation": {"source": "a calculated one from the Alexandria database", "space_group": "I-4m2", "cell": {"a": 4.158, "c": 10.348}, "sites": [["Ca", "2a", 0, 0, 0], ["Co", "2c", 0, 0.5, 0.25], ["Pd", "2d", 0, 0.5, 0.75], ["Ge", "4e", 0, 0, 0.3744]]}}, "values": {"formation_energy_eV_per_atom": -0.549, "energy_above_hull_meV_per_atom": 15, "cohesive_energy_eV_per_atom": 4.28, "band_gap_eV": 0.0, "states_at_fermi_level_per_eV_per_atom": 0.36, "unenhanced_sommerfeld_coefficient_mJ_per_K2_per_mol_of_atoms": 0.85, "density_g_per_cm3": 6.59, "volume_Å3_per_atom": 17.66, "magnetic_order": "antiferromagnetic", "kind_of_order_is_decided_in_this_method": true, "net_moment_μB_per_formula_unit": 0.0, "dimensions_of_bonding": 3, "is_polar": false, "nearest_neighbours_Å": {"Co–Ge": 2.43, "Pd–Ge": 2.43, "Ca–Ge": 3.21}, "neighbours": {"Ca": "8 Ge at 3.21 Å, 4 Co at 3.30 Å and 4 Pd at 3.30 Å [2 more Ge at 3.83 Å]", "Co": "4 Ge at 2.43 Å, 4 Pd at 2.94 Å and 4 Ca at 3.30 Å", "Pd": "4 Ge at 2.43 Å, 4 Co at 2.94 Å and 4 Ca at 3.30 Å", "Ge": "2 Co at 2.43 Å, 2 Pd at 2.43 Å, 1 Ge at 2.58 Å and 4 Ca at 3.21 Å [1 more Ca at 3.83 Å]"}, "lowest_mixture_of_other_formulas": [{"formula": "CaCo2Ge2", "space_group": "I4/mmm", "share_of_atoms": 0.5, "formation_energy_eV_per_atom": -0.398, "structure_is_from": "the Materials Project"}, {"formula": "CaPd2Ge2", "space_group": "I4/mmm", "share_of_atoms": 0.5, "formation_energy_eV_per_atom": -0.729, "structure_is_from": "the Materials Project"}], "energy_above_that_mixture_meV_per_atom": 15}, "notes_on_the_results": {"notes": ["The formation energy is relative to fcc Ca, ferromagnetic fcc Co (lower in r²SCAN than its usual form), fcc Pd (ferromagnetic in r²SCAN, unlike the real metal; the moments lower that metal by about 10 meV per Pd atom) and diamond Ge."]}, "run_times": {"relaxation_and_ground_state": ["The learned potential PET-OMat, first guess at the structure, which DFT may not use (5 atoms): 7 s on 4 vCPUs (Intel Xeon).", "r²SCAN single point, 9 runs: from 13 s (5 atoms, 400 k-points, light settings) to 69 s (10 atoms, 216 k-points, spin-polarised, light settings) on 4 vCPUs (Intel Xeon), summing to 4.8 min.", "r²SCAN single point, 2 runs (10 atoms, spin-polarised): 11 s (256 k-points, light settings) and 15 s (560 k-points) on 16 vCPUs (AMD EPYC).", "r²SCAN relaxation, 3 runs (spin-polarised): from 9 s (5 atoms, 972 k-points, 4 steps) to 45 s (10 atoms, 240 k-points, 5 steps) on 16 vCPUs, summing to 75 s.", "r²SCAN single point with band energies (10 atoms, 560 k-points, bands at 207 k-points, spin-polarised): 97 s on 16 vCPUs (Intel Xeon).", "Together these used 72 vCPU-minutes."]}}